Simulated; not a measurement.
{"title": "Ni dissolved in IrSi", "series": ["Guests in IrSi, between the sites", "Guests in IrSi, on the Ir site", "Guests in IrSi, on the Si site", "Ni in silicides, between the sites", "Ni in silicides, on a metal's site", "Ni in silicides, on a non-metal's site"], "method": "Plane-wave PAW DFT in our DFT code, in a neutral periodic cell of the ideal crystal, of fixed size, at 0 K, with no zero-point energy or spin–orbit coupling. The learned potential PET-OMat-S 1.0 proposed starting structures, and gives none of the values. r²SCAN relaxed them with quicker settings: a 2×2×2 k-mesh, a smearing of 0.2 eV, coarser grids, larger cores for a host's late metals, and plane waves that fade out around 390 eV. r²SCAN's energies are single points at those structures, on a 6×6×5 mesh (interpolated from a coarser one) with that cutoff at 570 eV and a search for lower electronic and magnetic states, and are extrapolated from a smearing of 0.1 eV to none. PBEsol, RPBE and optB86b-vdW gave single points on the coarse mesh, with spin only where r²SCAN has moments and with those structures stretched to each one's own lattice, and take r²SCAN's correction for the mesh.", "definitions": "A solution energy is that of putting one guest atom in the crystal, and is positive where that costs energy. The guest comes from face-centred cubic Ni, whose atoms' moments, in μB, are 0.7 in r²SCAN, 0.6 in PBEsol, 0.7 in RPBE and 0.6 in optB86b-vdW. A removed host atom goes to a reservoir at either of two limits. Each is where the host meets that pure element (face-centred cubic Ir; diamond-cubic Si) or, if that comes first, where the other element's vacancies cost nothing. Each method has its own limits, which are named as in r²SCAN. These are outer bounds, which ignore antisites, the host's other compounds and any that the guest would form. A relaxation volume is by how much the defect would swell the crystal at a fixed shape (which the bulk modulus also assumes), from the cell's pressure. The strain energy is roughly what that swelling would take off the solution energy, and hasn't been taken off. A route's highest saddle includes the making of any vacancy, and so is its activation energy in equilibrium, along its easiest direction. Routes and sites that aren't listed aren't compared, and may be lower.", "known_errors": "These solution energies haven't been checked against measurements. Interstitials' barriers in compounds haven't been checked against measurements. In compounds, activation energies were on average 51% off the measured ones, and 9 of 10 were too high. That misses our mark for the values. In tests, a final mesh 1.6 times as dense moved 9 solution energies by 0.03 eV on average (0.9% of their size, and 0.06 eV at most). Cells of twice the size moved 15 solution energies by 0.05 eV on average (1.4% of their size, and 0.19 eV at most). VASP in our DFT code's place moved 9 solution energies by 0.01 eV on average (0.3% of their size, and 0.03 eV at most).", "doubts": ["Some of these results are doubtful; see the notes after them."], "host": {"name": "IrSi", "structure": "MnP type", "space_group": "Pnma (62)", "r²SCAN lattice constants, Å": [5.54, 3.259, 6.265], "r²SCAN bulk modulus, GPa": 242, "supercell": "96 sites, at least 11.61 Å from their images", "formation energy, eV per atom": {"r²SCAN": -0.73, "PBEsol": -0.73, "RPBE": -0.66, "optB86b-vdW": -0.65}, "r²SCAN mean Bader charges, e": {"Ir": -1.32, "Si": 1.32}, "r²SCAN chemical potentials, in eV from the pure elements'": {"Ir-rich": {"Ir": 0.0, "Si": -1.46}, "Si-rich": {"Ir": -1.46, "Si": 0.0}}}, "sites": {"on the Ir site": {"solution energy, eV": {"against pure Ir": {"r²SCAN": 0.18, "PBEsol": 0.03, "RPBE": 0.07, "optB86b-vdW": 0.01}, "Ir-rich": {"r²SCAN": 0.18, "PBEsol": 0.03, "RPBE": 0.07, "optB86b-vdW": 0.01}, "Si-rich": {"r²SCAN": -1.28, "PBEsol": -1.42, "RPBE": -1.26, "optB86b-vdW": -1.28}}, "agreement": "r²SCAN, PBEsol, RPBE and optB86b-vdW put its value against pure Ir from 0.01 to 0.18 eV, a spread of 94% of r²SCAN's value.", "in r²SCAN": {"guest's nearest atoms' distances, Å": {"Si": [2.35, 2.35, 2.4, 2.4, 2.56, 2.57], "Ir": [2.73, 2.73, 2.99, 3.0]}, "guest's Bader charge, e": -0.17, "guest's Bader volume, Å³": 11.8, "guest's moment, μB": 0.0, "relaxation volume, Å³": -3.6, "those distances in the perfect crystal, Å": {"Si": [2.4, 2.4, 2.44, 2.46, 2.56, 2.56], "Ir": [2.83, 2.83, 3.04, 3.04]}, "guest's distance from the site, Å": 0.03, "largest move of a host atom, Å": 0.1, "strain energy of the fixed cell, eV": 0.01, "atoms around the guest (x y z from it, Å)": "Si -0.99 -1.62 1.38; Si -0.99 1.63 1.37; Si -1.73 0.01 -1.67; Si 0.99 0.01 2.19; Si 1.74 -1.64 -0.90; Si 1.74 1.66 -0.90; Ir 2.68 0.01 0.51; Ir -2.68 0.00 0.55; Ir -0.01 -1.57 -2.55; Ir -0.01 1.58 -2.55; Ir 0.00 -3.29 -0.03; Ir 0.00 3.30 -0.03"}}, "on the Si site": {"solution energy, eV": {"against pure Si": {"r²SCAN": 2.72, "PBEsol": 2.83, "RPBE": 2.6, "optB86b-vdW": 2.66}, "Ir-rich": {"r²SCAN": 1.26, "PBEsol": 1.38, "RPBE": 1.27, "optB86b-vdW": 1.37}, "Si-rich": {"r²SCAN": 2.72, "PBEsol": 2.83, "RPBE": 2.6, "optB86b-vdW": 2.66}}, "agreement": "r²SCAN, PBEsol, RPBE and optB86b-vdW put its value against pure Si from 2.60 to 2.83 eV, a spread of 8% of r²SCAN's value.", "in r²SCAN": {"guest's nearest atoms' distances, Å": {"Ir": [2.53, 2.53, 2.56, 2.57, 2.67, 2.67], "Si": [2.56, 2.57, 3.23, 3.23]}, "guest's Bader charge, e": 0.28, "guest's Bader volume, Å³": 11.1, "guest's moment, μB": 1.01, "relaxation volume, Å³": -0.1, "guest's moment in the other methods, μB": {"PBEsol": 0.0, "RPBE": 0.48, "optB86b-vdW": 0.0}, "those distances in the perfect crystal, Å": {"Ir": [2.4, 2.4, 2.44, 2.46, 2.56, 2.56], "Si": [2.71, 2.71]}, "guest's distance from the site, Å": 0.05, "largest move of a host atom, Å": 0.17, "strain energy of the fixed cell, eV": 0.0, "atoms around the guest (x y z from it, Å)": "Ir -1.01 1.76 1.51; Ir -1.01 -1.76 1.51; Ir 1.84 0.00 -1.77; Si -1.91 1.53 -0.76; Si -1.91 -1.53 -0.76; Ir -0.94 0.00 -2.39; Ir 1.78 1.77 0.91; Ir 1.78 -1.77 0.91; Si 0.05 3.23 -0.06; Si 0.05 -3.23 -0.06; Si -2.64 0.00 2.30"}}, "added, as an interstitial": {"solution energy, eV": {"r²SCAN": 0.81, "PBEsol": 0.7, "RPBE": 0.76, "optB86b-vdW": 0.66}, "agreement": "r²SCAN, PBEsol, RPBE and optB86b-vdW put it from 0.66 to 0.81 eV, a spread of 19% of r²SCAN's value.", "in r²SCAN": {"form": "The guest lies off the sites, 1.9 Å from the nearest.", "guest's nearest atoms' distances, Å": {"Si": [2.16, 2.16, 2.21, 2.25], "Ir": [2.54, 2.54, 2.57, 2.58, 2.59, 2.67]}, "guest's Bader charge, e": -0.62, "guest's Bader volume, Å³": 10.3, "guest's moment, μB": 0.0, "relaxation volume, Å³": 9.8, "atoms around the guest (x y z from it, Å)": "Si 0.08 -1.85 -1.11; Si 0.08 1.86 -1.11; Si 2.21 0.00 -0.07; Si -0.70 0.00 2.13; Ir 1.09 -1.89 1.30; Ir 1.09 1.89 1.30; Ir -1.69 0.00 -1.93; Ir -1.68 -1.83 0.71; Ir -1.68 1.83 0.71; Ir 1.05 0.00 -2.46; Si -3.35 0.00 -0.18", "strain energy of the fixed cell, eV": 0.05}}}, "compared": {"Ir-rich": {"lowest of these sites": {"r²SCAN": "Ir site", "PBEsol": "Ir site", "RPBE": "Ir site", "optB86b-vdW": "Ir site"}, "each route's highest saddle over the guest on its lowest site, eV": {"as an interstitial": {"r²SCAN": 2.59, "PBEsol": 2.5, "RPBE": 2.47, "optB86b-vdW": 2.57}, "by Ir vacancies": {"r²SCAN": 4.84, "PBEsol": 4.83, "RPBE": 4.36, "optB86b-vdW": 4.36}, "by Si vacancies": {"PBEsol": 3.88, "RPBE": 3.36, "optB86b-vdW": 3.82}}, "lowest of these routes": {"r²SCAN": "as an interstitial", "PBEsol": "as an interstitial", "RPBE": "as an interstitial", "optB86b-vdW": "as an interstitial"}}, "Si-rich": {"lowest of these sites": {"r²SCAN": "Ir site", "PBEsol": "Ir site", "RPBE": "Ir site", "optB86b-vdW": "Ir site"}, "each route's highest saddle over the guest on its lowest site, eV": {"as an interstitial": {"r²SCAN": 4.05, "PBEsol": 3.96, "RPBE": 3.8, "optB86b-vdW": 3.86}, "by Ir vacancies": {"r²SCAN": 3.37, "PBEsol": 3.38, "RPBE": 3.04, "optB86b-vdW": 3.06}, "by Si vacancies": {"r²SCAN": 7.95, "PBEsol": 8.25, "RPBE": 7.34, "optB86b-vdW": 7.71}}, "lowest of these routes": {"r²SCAN": "by Ir vacancies", "PBEsol": "by Ir vacancies", "RPBE": "by Ir vacancies", "optB86b-vdW": "by Ir vacancies"}}}, "notes_on_the_results": {"doubts": ["The route by Ir vacancies has doubts, which its own record lists.", "The route by Si vacancies has doubts, which its own record lists."]}, "run_times": ["r²SCAN relaxation of the perfect supercell, in our DFT code (96 atoms): 40 s on 16 vCPUs (AMD EPYC).", "r²SCAN single points at the full cutoff, on the fine mesh with a search for lower electronic states, and on the coarse mesh, in our DFT code, 7 runs (96 to 97 atoms): 30 to 39 s each on one H100.", "single points in PBEsol, RPBE, optB86b-vdW, in our DFT code, 4 runs (96 to 97 atoms): 12 to 80 s each on one H100.", "relaxations of a reference crystal or molecule in each functional, in our DFT code, 8 runs (1 to 8 atoms): 8 to 105 s each on 8 vCPUs (AMD EPYC).", "a search for single sites' forms with the learned potential PET-OMat-S 1.0, which only proposes structures, 2 runs (96 atoms): 59 to 68 s each on 4 vCPUs (Intel Xeon).", "r²SCAN relaxations of one site, in our DFT code, 2 runs (96 atoms): 103 to 256 s each on 8 vCPUs (AMD EPYC 9755).", "a search for forms and paths with the learned potential PET-OMat-S 1.0, which only proposes structures (97 atoms): 344 s on 8 vCPUs (Intel Xeon).", "a stretch of the search for the lowest path, which is many r²SCAN relaxations and elastic bands, in our DFT code (97 atoms): 416 s on one H100."]}